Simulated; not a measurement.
{"formula": "Cr2FeB2", "space_group": "Immm", "property": "Bader charges", "method": {"name": "r²SCAN, with Bader's analysis of the density", "program": "our DFT code", "known_error": "In our tests on over 100 crystals, our DFT code's and VASP's mean charges of an element differed by 0.01 e in the median, and by about 0.3 e at most, in perchlorates, where our DFT code's match a calculation with all the electrons."}, "notes": ["A Bader charge is not an oxidation state: in a salt it's usually smaller, and in an alloy it also counts how the atoms share the space.", "Our own script averages the atoms' charges, and gives any maximum of the density on a bond between two like atoms of a non-metal or metalloid to those atoms.", "Electrons between the atoms, as in an electride, count as an atom's unless the density has a maximum there.", "The remaining notes are on the crystal's structure and ground state.", "r²SCAN puts the magnetic metals Cr, Fe and Co too low in energy beside many of their compounds, so one that has been made can seem unstable, most of all where that element is among its competing phases.", "r²SCAN can give a metal moments that are too large, or that the real one lacks, and can choose the wrong order."], "caution": "The crystal's structure or ground state is in some doubt; see the notes after the results.", "structure": {"cell": {"a": 2.951, "b": 4.509, "c": 6.714}, "sites": [["Cr", "4i", 0, 0, 0.2951], ["Fe", "2b", 0, 0.5, 0.5], ["B", "4g", 0, 0.3075, 0]], "relaxed_in": "r²SCAN", "starting_structure": "a guess, made by putting other elements into another crystal's structure, and relaxing or resizing it with learned potentials"}, "values": {"mean_charges_e": {"Cr": 0.88, "Fe": -0.1, "B": -0.83}, "mean_basin_volumes_Å3": {"Cr": 9.1, "Fe": 10.1, "B": 8.2}}, "ground_state": {"method": "r²SCAN", "program": "our DFT code", "energy_above_hull_meV_per_atom": 100, "magnetic_order": "antiferromagnetic"}, "notes_on_the_results": {"notes": ["The remaining notes are on the crystal's structure and ground state.", "Another structure of this formula, one built by analogy with a form of Mo₂FeB₂, in space group P4/mbm, lies 74 meV per atom below the crystal."]}, "run_times": {"this_property": ["Our DFT code, r²SCAN single point with Bader charges (10 atoms, 972 k-points, spin-polarised): 20 s on 16 vCPUs (AMD EPYC)."]}}